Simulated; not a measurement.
{"formula": "Fe3Al5O12", "space_group": "C2/m", "property": "effective masses", "method": {"name": "r²SCAN+U without spin–orbit coupling or phonons, as the bare bands' conductivity masses, averaged over each edge's carriers at 300 K", "program": "The DFT code and BoltzTraP2 26.3.1"}, "notes": ["A carrier's mass is the harmonic mean over directions.", "The distance to the next band is the least at one k-point, among the states within 0.1 eV of the edge.", "The moments are held in their order, which a real crystal may have lost at 300 K. Another order, even of nearly the same energy, can halve or double a heavy mass.", "Values are capped at 50 mₑ. A heavier mass is only rough, and the interpolation's noise can make it far too light.", "The calculated cell is nearly 6 copies of a smaller one. That folds the bands, so the next band can be the same one, brought from another wavevector.", "These masses can depend strongly on the U, and with the same U two codes differed by a quarter in one of our tests. Real carriers in such a crystal may hop as small polarons, which are left out.", "The remaining notes are on the crystal's structure and ground state.", "In our tests on oxides, the gap in r²SCAN with a U missed measured ones by 0.5 eV on average, and was about as often too wide as too narrow.", "r²SCAN+U can choose the wrong magnetic order, or give one to a crystal that really has none."], "caution": "Some of these results are doubtful; see the notes after them.", "values": {"electron_mass_mₑ": 27, "electron_masses_by_direction_mₑ": {"along b": 9.3, "at 19° from the normal to the ab plane": "over 50", "at 19° from a": "over 50"}, "electron_density_of_states_mass_mₑ": 14, "effective_density_of_conduction_states_at_300_K_per_cm3": 1.3e+21, "distance_to_the_next_conduction_band_of_its_spin_eV": 0.0, "hole_mass_mₑ": 21, "hole_masses_by_direction_mₑ": {"at 3° from the normal to the bc plane": 12, "along b": 19, "at 3° from c": "over 50"}, "hole_density_of_states_mass_mₑ": 13, "effective_density_of_valence_states_at_300_K_per_cm3": 1.2e+21, "distance_to_the_next_valence_band_of_its_spin_eV": 0.0}, "structure": {"cell": {"a": 9.913, "b": 5.716, "c": 13.953, "beta": 90.22}, "sites": [["Fe", "4i", 0.0046, 0, 0.1208], ["Fe", "4i", 0.3294, 0, 0.2063], ["Fe", "4i", 0.3338, 0, 0.4537], ["Al", "4e", 0.25, 0.25, 0], ["Al", "4i", 0.1649, 0, 0.6643], ["Al", "4i", 0.3403, 0, 0.8385], ["Al", "8j", 0.0818, 0.2465, 0.336], ["O", "4i", 0.0005, 0, 0.7401], ["O", "4i", 0.1617, 0, 0.4002], ["O", "4i", 0.1817, 0, 0.9209], ["O", "4i", 0.322, 0, 0.0756], ["O", "4i", 0.3342, 0, 0.595], ["O", "4i", 0.4834, 0, 0.7488], ["O", "8j", 0.0806, 0.2422, 0.5998], ["O", "8j", 0.1026, 0.259, 0.0848], ["O", "8j", 0.2402, 0.2803, 0.2529]], "relaxed_in": "r²SCAN+U (U = 2.5 eV on Fe)", "starting_structure": "a calculated one from the Alexandria database"}, "ground_state": {"method": "r²SCAN+U", "program": "dft", "energy_above_hull_meV_per_atom": 62, "magnetic_order": "antiferromagnetic"}, "notes_on_the_results": {"notes": ["Electrons: 9.34 mₑ along b, 240 at 19° from the normal to the ab plane and 660 at 19° from a, with a harmonic mean of 26.6. Their density-of-states mass, with all bands and valleys, is 13.9 mₑ. At the edge's own wavevector, the next band of its spin lies 0.02 eV higher. Among the states within 0.1 eV of the edge, that vertical distance falls to zero.", "Holes: 11.8 mₑ at 3° from the normal to the bc plane, 19.3 along b and 150 at 3° from c, with a harmonic mean of 21.0. Their density-of-states mass, with all bands and valleys, is 13.4 mₑ. At the edge's own wavevector, the next band of its spin lies 0.08 eV lower. Among the states within 0.1 eV of the edge, that vertical distance falls to zero."], "on_the_method": {"known_error": "We have no test on magnets or on bands as narrow as its electrons' and holes', whose masses depend strongly on the functional and the U, and whose real carriers often hop as small polarons."}}, "run_times": {"this_property": ["r²SCAN+U single point with band energies, 9 runs (80 atoms, 60 k-points, spin-polarised): from 79 s (bands at 25 k-points) to 6.7 min (bands at 160 k-points) on 16 vCPUs (AMD EPYC), summing to 36 min.", "BoltzTraP2, band interpolation and Boltzmann transport (80 atoms, 50 bands, 381 irreducible k-points): 11 s on 4 vCPUs (AMD EPYC).", "Together these used 9.6 vCPU-hours."]}}